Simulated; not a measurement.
{"formula": "BiCr2WO8", "space_group": "Cmmm", "property": "plasma frequency and Fermi velocity", "method": {"name": "r²SCAN+U (U = 1 eV on Cr and 3 eV on W)", "program": "The DFT code and BoltzTraP2 26.3.1", "known_error": "In our tests on 28 metals, its plasma frequencies missed the measured ones by 13% in the median and were mostly too high, most of all in the magnets Fe and FeSn, at 1.7 and 2.6 times the measured."}, "notes": ["BoltzTraP2 interpolated the bands from 333 irreducible k-points. The sums over the Fermi surface are at 300 K, without spin–orbit coupling. The plasma frequency is Drude's, unscreened. All electrons are taken to have one mean free path λ, which isn't calculated. Correlations that make electrons heavier are left out.", "These figures depend on the U, and this method can leave a real Mott insulator metallic.", "These are the figures of the magnetic order that is given, and can change much with that order.", "The remaining notes are on the crystal's structure and ground state.", "r²SCAN+U can choose the wrong magnetic order, or give one to a crystal that really has none."], "caution": "The crystal's structure or ground state is in some doubt; see the notes after the results.", "values": {"plasma_frequency_eV": 1.94, "rms_fermi_velocity_1e5_m_per_s": 4.29, "resistivity_times_mean_free_path_1e-16_ohm_m2": 60.7, "lowest_plasma_frequency_eV": 0.4, "highest_plasma_frequency_eV": 2.37, "resistivity_times_mean_free_path_along_best_axis_1e-16_ohm_m2": 40.0, "resistivity_times_mean_free_path_along_worst_axis_1e-16_ohm_m2": 832, "spin_polarisation_of_current_percent": 20}, "structure": {"cell": {"a": 6.545, "b": 6.583, "c": 6.367}, "sites": [["Bi", "2a", 0, 0, 0], ["Cr", "4l", 0, 0.5, 0.2575], ["W", "2d", 0, 0, 0.5], ["O", "4g", 0.3256, 0, 0], ["O", "4h", 0.2971, 0, 0.5], ["O", "8n", 0, 0.2005, 0.282]], "relaxed_in": "r²SCAN+U (U = 1 eV on Cr and 3 eV on W)", "starting_structure": "a calculated one from the Alexandria database"}, "ground_state": {"method": "r²SCAN+U", "program": "dft", "energy_above_hull_meV_per_atom": 122, "magnetic_order": "ferrimagnetic", "kind_of_order_is_decided_in_this_method": false}, "notes_on_the_results": {"notes": ["The plasma frequency is 2.37 eV along c, 2.34 along a and 0.40 along b, with a root mean square of 1.94.", "The resistivity times λ is 40.0 × 10⁻¹⁶ Ω m² along a, 43.1 along c and 832 along b, with a harmonic mean of 60.7.", "The mean plasma frequency is 1.50 eV for the majority spin and 1.22 eV for the minority spin, which add in squares. In these sums the two spins have 0.04 and 0.05 states per eV and atom, with root-mean-square velocities of 4.81 and 3.75 × 10⁵ m/s. With one relaxation time, the current's spin polarisation is 20%, in favour of the majority spin.", "The remaining notes are on the crystal's structure and ground state.", "The magnetic order is undecided, since the lowest states are too close to rank with confidence.", "In its magnetic order, a distortion shifts atoms by up to 0.05 Å, which is averaged out in the structure that is given.", "The crystal comes out as a metal with its U, which suits insulators: a U favours moments, and an order of charges or orbitals that would open a gap can be missed."]}, "run_times": {"this_property": ["r²SCAN+U single point with band energies, 5 runs (24 atoms, 384 k-points, spin-polarised): from 41 s (bands at 62 k-points) to 2.1 min (bands at 320 k-points) on 16 vCPUs (AMD EPYC), summing to 6.9 min.", "BoltzTraP2, band interpolation and Boltzmann transport, 3 runs (24 atoms, 5 bands): from 2 s (333 irreducible k-points) to 3 s (146 irreducible k-points) on 4 vCPUs (AMD EPYC), summing to 8 s.", "Together these used 1.8 vCPU-hours."]}}